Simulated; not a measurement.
{"formula": "Hf3NbMn4", "space_group": "Pmmm", "property": "magnetic ground state among collinear orders", "method": {"name": "r²SCAN", "program": "dft", "known_error": "On metals of V to Ni other than oxides and halides in our tests, it told rightly whether a magnet has a net moment or is an antiferromagnet in 82 of 96, made strong magnets' net moments 14% too large on average, and gave moments to 13 of 22 that have no magnetic order. Its competing phases and elements may have used any of our builds. Put on one zero, their energies agreed within 0.13 meV per atom in nine of ten, but about one magnetic run in fifty ended in another state."}, "notes": ["The moments are spins alone, and a site's is that within a sphere whose radius is about 0.4 of its atom's shortest bond.", "A label such as Hf1 counts that element's sites, in the structure's order.", "The values with spin–orbit coupling rest on a further run, with no atom moved and the spins started along c. All the others leave it out.", "Moments that are too large can reverse the polarisation's sign, as they do in iron.", "In our tests r²SCAN made most magnetic metals' net moments too large, a few by over half. A weak moment can be several times too large, and even a large one may not be real.", "r²SCAN's large moments on Mn made several metals' volumes over 5% too large in our tests."], "caution": "Some of these results are doubtful; see the notes after them.", "structure": {"cell": {"a": 3.214, "b": 4.564, "c": 9.069}, "sites": [["Hf", "1a", 0, 0, 0], ["Hf", "2r", 0, 0.5, 0.2359], ["Nb", "1c", 0, 0, 0.5], ["Mn", "1f", 0.5, 0.5, 0], ["Mn", "1h", 0.5, 0.5, 0.5], ["Mn", "2s", 0.5, 0, 0.2721]], "relaxed_in": "r²SCAN", "starting_structure": "a calculated one from the Alexandria database"}, "values": {"magnetic_order": "ferrimagnetic", "kind_of_order_is_decided_in_this_method": false, "net_moment_μB_per_formula_unit": 6.14, "magnetisation_T": 0.54, "site_moments_μB": {"Hf1": -0.3, "Hf2": -0.32, "Nb": -1.04, "Mn1": 0.56, "Mn2": 3.14, "Mn3": 2.97}, "spin_polarisation_at_fermi_level_percent": -26, "with_spin_orbit": {"sizes_of_spin_moments_μB": {"Hf": 0.31, "Nb": 1.04, "Mn": {"from": 0.53, "to": 3.14}}, "net_spin_moment_μB_per_formula_unit": 6.04}, "without_it_on_the_same_k_points": {"sizes_of_spin_moments_μB": {"Hf": 0.31, "Nb": 1.05, "Mn": {"from": 0.49, "to": 3.13}}, "net_spin_moment_μB_per_formula_unit": 6.0}, "list_of_orders": [{"order": "spins opposed in none of the Mn2–Mn3 pairs at 3.06 Å, none of the Mn2–Mn2 pairs at 3.22 Å, none of the Mn3–Mn3 pairs at 3.22 Å and all at 4.84 Å", "energy_meV_per_magnetic_atom": -5.8}, {"order": "parallel spins on Mn2 and Mn3 with Nb opposed", "energy_meV_per_magnetic_atom": 0}, {"order": "spins opposed in none of the Mn2–Mn3 pairs at 3.06 Å, all of the Mn2–Mn2 pairs at 3.22 Å, all of the Mn3–Mn3 pairs at 3.22 Å and none at 4.84 Å", "energy_meV_per_magnetic_atom": 25}, {"order": "spins opposed in all of the Mn2–Mn3 pairs at 3.06 Å, none of the Mn2–Mn2 pairs at 3.22 Å, none of the Mn3–Mn3 pairs at 3.22 Å and none at 4.84 Å", "energy_meV_per_magnetic_atom": 135}]}, "ground_state": {"method": "r²SCAN", "program": "dft", "energy_above_hull_meV_per_atom": 158}, "notes_on_the_results": {"notes": ["By their coarse meshes of k-points, the list's energies can be several meV off.", "The polarisation is averaged over about 0.1 eV, and is negative since it favours the minority spin.", "The magnetic order is undecided, since the lowest states are too close to rank with confidence. One of them has opposed spins and no net moment, and the values are for another.", "This is the lowest state found from 37 collinear starts. The list's distances and energies, per Mn, are from rougher runs with fewer k-points, on one structure close to the final one. With the two compared states relaxed and with the full k-points, the best other state whose large spins aren't parallel lies 0.4 meV per Mn higher. The list leaves out further states, from +86 up."]}}